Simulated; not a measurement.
{"material": "amorphous Y₀.₈La₀.₂O₁.₅ on 4H-SiC", "family": "amorphous insulators on GaN and silicon carbide", "design": {"channel": "4H-SiC", "host": "Y", "guest": "La", "share": 0.2, "nitrogen": 0}, "what": "one periodic stack of partly crystallised Y₀.₈La₀.₂O₁.₅ and 4H-SiC(0001), with two interfaces", "formula": "La7Y29C120H24O66Si120", "method": "Quenched from the melt with the learned potential PET-MAD, and partly relaxed in r²SCAN with the channel's inner planes held. The barriers use this stack's line-up, HSE06 edges for the channel, and dielectric-dependent PBE0 edges for the vibrating glass. The channel is two mirrored halves, whose backs are capped with hydrogen and face each other across a gap.", "check_against_measurements": {"summary": "Barriers for holes were compared with 18 photoemission values from three groups, mostly of simple oxides on GaN. A change of insulator within one group's values was 0.63 eV off, against 1.03 eV for predicting no change, but among the metal oxides alone it was hardly better than predicting no change. Barriers for electrons failed the same check (1.6 eV off, no better than no change), and oxynitrides, the interface's own dipole and the other properties are unchecked.", "properties": {"barrier for holes": {"bar": "missed, with an error in a change of 0.63 eV, where 0.5 was allowed and predicting no change gives 1.03", "least_change_taken_as_resolved": "0.65 eV"}}, "failed": {"barrier for electrons": "an error in a change of 1.63 eV, against a bar of 0.50 and 1.60 for predicting no change"}}, "known_limit": "Against 12 measured cases on GaN and SiC, ten of this method's conduction edges were within about 0.8 eV, as often high as low. MgO's was about 3 eV too low, and that of an oxide of Al and Ti 1.5 eV too high. So a change in the barrier for electrons between insulators was no better than predicting none.", "caveats": ["By our own rule, a cell is partly crystallised if its cations' strongest Bragg peak is over half a perfect crystal's. Glassy ones have 0.15 to 0.4 of it, and some lie between.", "The hybrid's gaps of these glasses can miss those of real films by about 2 eV either way. Silica's is 9.9 eV against a measured 8.9 (Afanas'ev and Stesmans, 2000), and MgO's barriers on GaN are 2.3 eV for holes and 0.1 for electrons, against a measured 1.2 and 2.8 (Supardan and colleagues, 2019)."], "caution": "Some of these results are doubtful; see the notes after them.", "quench_ps": 13.8, "partly_crystallised": true, "strongest_bragg_peak_of_the_cations": 0.815, "barriers_ev": {"electrons": -0.119, "holes": 2.404}, "r2scan_gap_at_one_k_point_ev": 1.415, "largest_force_left_ev_angstrom": 0.17, "structure_from_learned_potential": {"lattice_angstrom": [[9.228, 5.328, 0.0], [-9.228, 5.328, 0.0], [0.0, 0.0, 45.365]], "sites_fractional": [["Si", 0.0022, 0.5036, 0.605], ["Si", 0.1698, 0.8385, 0.6038], ["Si", 0.0031, 0.002, 0.6054], ["Si", 0.1674, 0.3332, 0.6059], ["Si", 0.3332, 0.6641, 0.6051], ["Si", 0.3413, 0.1707, 0.6042], ["Si", 0.4983, 0.4987, 0.6035], ["Si", 0.665, 0.8291, 0.6047], ["Si", 0.5011, 0.9996, 0.6044], ["Si", 0.6724, 0.3425, 0.6034], ["Si", 0.8423, 0.6695, 0.6033], ["Si", 0.8319, 0.1653, 0.606], ["C", 0.1688, 0.6692, 0.5911], ["C", 0.3367, 0.0024, 0.5902], ["C", 0.17, 0.1683, 0.5915], ["C", 0.3318, 0.4985, 0.5904], ["C", 0.5002, 0.8319, 0.5907], ["C", 0.5029, 0.3359, 0.5896], ["C", 0.6695, 0.6653, 0.5908], ["C", 0.8337, 0.9994, 0.5917], ["C", 0.668, 0.1691, 0.5913], ["C", 0.8394, 0.5036, 0.5892], ["C", 0.0038, 0.8382, 0.5899], ["C", 0.0002, 0.3334, 0.592], ["Si", 0.1669, 0.667, 0.549], ["Si", 0.3339, 0.0004, 0.5486], ["Si", 0.1671, 0.167, 0.5492], ["Si", 0.3326, 0.4995, 0.5488], ["Si", 0.4998, 0.8329, 0.5489], ["Si", 0.5002, 0.3337, 0.5483], ["Si", 0.6671, 0.6664, 0.5488], ["Si", 0.8334, 1.0, 0.5493], ["Si", 0.6671, 0.167, 0.5491], ["Si", 0.8346, 0.5006, 0.5482], ["Si", 0.0006, 0.8345, 0.5485], ["Si", 0.9999, 0.3332, 0.5494], ["C", 0.1667, 0.5, 0.5348], ["C", 0.3333, 0.8333, 0.5348], ["C", 0.1667, 1.0, 0.5348], ["C", 0.3333, 0.3333, 0.5348], ["C", 0.5, 0.6667, 0.5348], ["C", 0.5, 0.1667, 0.5348], ["C", 0.6667, 0.5, 0.5348], ["C", 0.8333, 0.8333, 0.5348], ["C", 0.6667, 1.0, 0.5348], ["C", 0.8333, 0.3333, 0.5348], ["C", 0.0, 0.6667, 0.5348], ["C", 0.0, 0.1667, 0.5348], ["Si", 0.1667, 0.5, 0.4931], ["Si", 0.3333, 0.8333, 0.4931], ["Si", 0.1667, 1.0, 0.4931], ["Si", 0.3333, 0.3333, 0.4931], ["Si", 0.5, 0.6667, 0.4931], ["Si", 0.5, 0.1667, 0.4931], ["Si", 0.6667, 0.5, 0.4931], ["Si", 0.8333, 0.8333, 0.4931], ["Si", 0.6667, 1.0, 0.4931], ["Si", 0.8333, 0.3333, 0.4931], ["Si", 0.0, 0.6667, 0.4931], ["Si", 0.0, 0.1667, 0.4931], ["C", 0.1667, 0.6667, 0.4792], ["C", 0.3333, 0.0, 0.4792], ["C", 0.1667, 0.1667, 0.4792], ["C", 0.3333, 0.5, 0.4792], ["C", 0.5, 0.8333, 0.4792], ["C", 0.5, 0.3333, 0.4792], ["C", 0.6667, 0.6667, 0.4792], ["C", 0.8333, 0.0, 0.4792], ["C", 0.6667, 0.1667, 0.4792], ["C", 0.8333, 0.5, 0.4792], ["C", 0.0, 0.8333, 0.4792], ["C", 0.0, 0.3333, 0.4792], ["Si", 0.1667, 0.6667, 0.4376], ["Si", 0.3333, 0.0, 0.4376], ["Si", 0.1667, 0.1667, 0.4376], ["Si", 0.3333, 0.5, 0.4376], ["Si", 0.5, 0.8333, 0.4376], ["Si", 0.5, 0.3333, 0.4376], ["Si", 0.6667, 0.6667, 0.4376], ["Si", 0.8333, 0.0, 0.4376], ["Si", 0.6667, 0.1667, 0.4376], ["Si", 0.8333, 0.5, 0.4376], ["Si", 0.0, 0.8333, 0.4376], ["Si", 0.0, 0.3333, 0.4376], ["C", 1.0, 0.5, 0.4238], ["C", 0.1667, 0.8333, 0.4238], ["C", 0.0, 0.0, 0.4238], ["C", 0.1667, 0.3333, 0.4238], ["C", 0.3333, 0.6667, 0.4238], ["C", 0.3333, 0.1667, 0.4238], ["C", 0.5, 0.5, 0.4238], ["C", 0.6667, 0.8333, 0.4238], ["C", 0.5, 1.0, 0.4238], ["C", 0.6667, 0.3333, 0.4238], ["C", 0.8333, 0.6667, 0.4238], ["C", 0.8333, 0.1667, 0.4238], ["Si", 1.0, 0.5, 0.3821], ["Si", 0.1667, 0.8333, 0.3821], ["Si", 0.0, 0.0, 0.3821], ["Si", 0.1667, 0.3333, 0.3821], ["Si", 0.3333, 0.6667, 0.3821], ["Si", 0.3333, 0.1667, 0.3821], ["Si", 0.5, 0.5, 0.3821], ["Si", 0.6667, 0.8333, 0.3821], ["Si", 0.5, 1.0, 0.3821], ["Si", 0.6667, 0.3333, 0.3821], ["Si", 0.8333, 0.6667, 0.3821], ["Si", 0.8333, 0.1667, 0.3821], ["C", 0.1667, 0.6667, 0.3682], ["C", 0.3333, 0.0, 0.3682], ["C", 0.1667, 0.1667, 0.3682], ["C", 0.3333, 0.5, 0.3682], ["C", 0.5, 0.8333, 0.3682], ["C", 0.5, 0.3333, 0.3682], ["C", 0.6667, 0.6667, 0.3682], ["C", 0.8333, 0.0, 0.3682], ["C", 0.6667, 0.1667, 0.3682], ["C", 0.8333, 0.5, 0.3682], ["C", 0.0, 0.8333, 0.3682], ["C", 0.0, 0.3333, 0.3682], ["H", 0.1667, 0.6667, 0.3446], ["H", 0.3333, 0.0, 0.3446], ["H", 0.1667, 0.1667, 0.3446], ["H", 0.3333, 0.5, 0.3446], ["H", 0.5, 0.8333, 0.3446], ["H", 0.5, 0.3333, 0.3446], ["H", 0.6667, 0.6667, 0.3446], ["H", 0.8333, 0.0, 0.3446], ["H", 0.6667, 0.1667, 0.3446], ["H", 0.8333, 0.5, 0.3446], ["H", 0.0, 0.8333, 0.3446], ["H", 0.0, 0.3333, 0.3446], ["Si", 0.0025, 0.4998, 0.9984], ["Si", 0.17, 0.8349, 0.9984], ["Si", 0.0006, 0.9988, 0.9981], ["Si", 0.1656, 0.3316, 0.0048], ["Si", 0.3331, 0.6672, 0.0012], ["Si", 0.3414, 0.1682, 0.0004], ["Si", 0.4924, 0.4937, 0.0006], ["Si", 0.663, 0.8267, 0.9995], ["Si", 0.5023, 0.0001, 0.9998], ["Si", 0.6693, 0.3386, 0.9997], ["Si", 0.8365, 0.665, 0.9981], ["Si", 0.8285, 0.1615, 0.9968], ["C", 0.1665, 0.6673, 0.0137], ["C", 0.3348, 0.9987, 0.014], ["C", 0.1684, 0.1646, 0.0134], ["C", 0.3309, 0.4995, 0.0154], ["C", 0.5009, 0.8326, 0.0143], ["C", 0.5017, 0.3345, 0.015], ["C", 0.6656, 0.6614, 0.0129], ["C", 0.8327, 0.9974, 0.0124], ["C", 0.6682, 0.1685, 0.0132], ["C", 0.8378, 0.5018, 0.0137], ["C", 0.0016, 0.8338, 0.0126], ["C", 0.996, 0.3292, 0.0129], ["Si", 0.1662, 0.6673, 0.0552], ["Si", 0.3336, 0.9994, 0.0553], ["Si", 0.1667, 0.1657, 0.0556], ["Si", 0.3331, 0.5002, 0.0565], ["Si", 0.5004, 0.8337, 0.0555], ["Si", 0.5008, 0.3336, 0.0558], ["Si", 0.667, 0.6657, 0.0549], ["Si", 0.833, 0.9995, 0.0545], ["Si", 0.6672, 0.167, 0.0548], ["Si", 0.8344, 0.5008, 0.055], ["Si", 0.0, 0.8331, 0.0547], ["Si", 0.9984, 0.3324, 0.0553], ["C", 0.1667, 0.5, 0.0693], ["C", 0.3333, 0.8333, 0.0693], ["C", 0.1667, 1.0, 0.0693], ["C", 0.3333, 0.3333, 0.0693], ["C", 0.5, 0.6667, 0.0693], ["C", 0.5, 0.1667, 0.0693], ["C", 0.6667, 0.5, 0.0693], ["C", 0.8333, 0.8333, 0.0693], ["C", 0.6667, 1.0, 0.0693], ["C", 0.8333, 0.3333, 0.0693], ["C", 0.0, 0.6667, 0.0693], ["C", 0.0, 0.1667, 0.0693], ["Si", 0.1667, 0.5, 0.111], ["Si", 0.3333, 0.8333, 0.111], ["Si", 0.1667, 1.0, 0.111], ["Si", 0.3333, 0.3333, 0.111], ["Si", 0.5, 0.6667, 0.111], ["Si", 0.5, 0.1667, 0.111], ["Si", 0.6667, 0.5, 0.111], ["Si", 0.8333, 0.8333, 0.111], ["Si", 0.6667, 1.0, 0.111], ["Si", 0.8333, 0.3333, 0.111], ["Si", 0.0, 0.6667, 0.111], ["Si", 0.0, 0.1667, 0.111], ["C", 0.1667, 0.6667, 0.1249], ["C", 0.3333, 0.0, 0.1249], ["C", 0.1667, 0.1667, 0.1249], ["C", 0.3333, 0.5, 0.1249], ["C", 0.5, 0.8333, 0.1249], ["C", 0.5, 0.3333, 0.1249], ["C", 0.6667, 0.6667, 0.1249], ["C", 0.8333, 0.0, 0.1249], ["C", 0.6667, 0.1667, 0.1249], ["C", 0.8333, 0.5, 0.1249], ["C", 0.0, 0.8333, 0.1249], ["C", 0.0, 0.3333, 0.1249], ["Si", 0.1667, 0.6667, 0.1665], ["Si", 0.3333, 0.0, 0.1665], ["Si", 0.1667, 0.1667, 0.1665], ["Si", 0.3333, 0.5, 0.1665], ["Si", 0.5, 0.8333, 0.1665], ["Si", 0.5, 0.3333, 0.1665], ["Si", 0.6667, 0.6667, 0.1665], ["Si", 0.8333, 0.0, 0.1665], ["Si", 0.6667, 0.1667, 0.1665], ["Si", 0.8333, 0.5, 0.1665], ["Si", 0.0, 0.8333, 0.1665], ["Si", 0.0, 0.3333, 0.1665], ["C", 1.0, 0.5, 0.1803], ["C", 0.1667, 0.8333, 0.1803], ["C", 0.0, 0.0, 0.1803], ["C", 0.1667, 0.3333, 0.1803], ["C", 0.3333, 0.6667, 0.1803], ["C", 0.3333, 0.1667, 0.1803], ["C", 0.5, 0.5, 0.1803], ["C", 0.6667, 0.8333, 0.1803], ["C", 0.5, 1.0, 0.1803], ["C", 0.6667, 0.3333, 0.1803], ["C", 0.8333, 0.6667, 0.1803], ["C", 0.8333, 0.1667, 0.1803], ["Si", 1.0, 0.5, 0.222], ["Si", 0.1667, 0.8333, 0.222], ["Si", 0.0, 0.0, 0.222], ["Si", 0.1667, 0.3333, 0.222], ["Si", 0.3333, 0.6667, 0.222], ["Si", 0.3333, 0.1667, 0.222], ["Si", 0.5, 0.5, 0.222], ["Si", 0.6667, 0.8333, 0.222], ["Si", 0.5, 1.0, 0.222], ["Si", 0.6667, 0.3333, 0.222], ["Si", 0.8333, 0.6667, 0.222], ["Si", 0.8333, 0.1667, 0.222], ["C", 0.1667, 0.6667, 0.2359], ["C", 0.3333, 0.0, 0.2359], ["C", 0.1667, 0.1667, 0.2359], ["C", 0.3333, 0.5, 0.2359], ["C", 0.5, 0.8333, 0.2359], ["C", 0.5, 0.3333, 0.2359], ["C", 0.6667, 0.6667, 0.2359], ["C", 0.8333, 0.0, 0.2359], ["C", 0.6667, 0.1667, 0.2359], ["C", 0.8333, 0.5, 0.2359], ["C", 0.0, 0.8333, 0.2359], ["C", 0.0, 0.3333, 0.2359], ["H", 0.1667, 0.6667, 0.2595], ["H", 0.3333, 0.0, 0.2595], ["H", 0.1667, 0.1667, 0.2595], ["H", 0.3333, 0.5, 0.2595], ["H", 0.5, 0.8333, 0.2595], ["H", 0.5, 0.3333, 0.2595], ["H", 0.6667, 0.6667, 0.2595], ["H", 0.8333, 0.0, 0.2595], ["H", 0.6667, 0.1667, 0.2595], ["H", 0.8333, 0.5, 0.2595], ["H", 0.0, 0.8333, 0.2595], ["H", 0.0, 0.3333, 0.2595], ["O", 0.5286, 0.1428, 0.8458], ["Y", 0.3349, 0.4573, 0.6758], ["O", 0.3725, 0.7723, 0.7515], ["O", 0.1732, 0.8389, 0.9621], ["O", 0.4883, 0.4946, 0.6396], ["O", 0.69, 0.5884, 0.8474], ["Y", 0.5597, 0.1854, 0.7981], ["Y", 0.1578, 0.5596, 0.7436], ["O", 0.3578, 0.1755, 0.6404], ["O", 0.3997, 0.0216, 0.9106], ["O", 0.8951, 0.7725, 0.694], ["O", 0.4972, 0.3598, 0.7912], ["O", 0.9699, 0.1577, 0.704], ["O", 0.1641, 0.788, 0.8364], ["O", 0.7714, 0.7634, 0.9043], ["Y", 0.6354, 0.5604, 0.9333], ["O", 0.2837, 0.2445, 0.7036], ["Y", 0.8069, 0.9605, 0.9339], ["O", 0.3414, 0.458, 0.7482], ["La", 0.8126, 0.9572, 0.6766], ["O", 0.4587, 0.4797, 0.9654], ["La", 0.7569, 0.145, 0.7359], ["O", 0.4588, 0.5983, 0.9107], ["O", 0.0095, 0.0055, 0.6421], ["O", 0.6814, 0.5921, 0.7517], ["O", 0.5296, 0.7011, 0.7962], ["O", 0.6544, 0.8126, 0.9636], ["Y", 0.0388, 0.692, 0.6718], ["O", 0.5234, 0.6693, 0.694], ["O", 0.8419, 0.6624, 0.9619], ["O", 0.8629, 0.6733, 0.6392], ["Y", 0.7151, 0.557, 0.8006], ["La", 0.9589, 0.318, 0.8053], ["O", 0.3535, 0.1714, 0.9653], ["O", 0.9989, 0.3265, 0.7545], ["Y", 0.7425, 0.8965, 0.7991], ["O", 0.7623, 0.9008, 0.7484], ["La", 0.5928, 0.2077, 0.6741], ["O", 0.8283, 0.1601, 0.6425], ["O", 0.7556, 0.9041, 0.8474], ["O", 0.8927, 0.8021, 0.7964], ["Y", 0.6596, 0.0384, 0.8638], ["Y", 0.2697, 0.4674, 0.9368], ["O", 0.1257, 0.0041, 0.7493], ["Y", 0.3433, 0.4486, 0.7993], ["Y", 0.4328, 0.8239, 0.6731], ["O", 0.3559, 0.4833, 0.8482], ["Y", 0.7098, 0.3891, 0.8672], ["O", 0.7759, 0.3957, 0.8125], ["O", 0.1767, 0.5233, 0.6963], ["O", 0.1437, 0.2257, 0.7948], ["O", 0.8115, 0.3178, 0.7], ["Y", 0.419, 0.8267, 0.9301], ["O", 0.3347, 0.6614, 0.9657], ["La", 0.9226, 0.7918, 0.866], ["O", 0.0359, 0.33, 0.853], ["Y", 0.5533, 0.6816, 0.8673], ["O", 0.9277, 0.5737, 0.8825], ["Y", 0.9847, 0.3374, 0.6721], ["Y", 0.1297, 0.2175, 0.7399], ["O", 0.0034, 0.5121, 0.6416], ["O", 0.1924, 0.25, 0.9133], ["O", 0.4359, 0.8228, 0.8533], ["O", 0.6564, 0.8138, 0.6409], ["O", 0.3452, 0.978, 0.791], ["O", 0.1033, 0.8643, 0.9009], ["O", 0.6822, 0.3694, 0.6387], ["Y", 0.3159, 0.9725, 0.866], ["O", 0.6219, 0.9926, 0.6976], ["O", 0.165, 0.3327, 0.6426], ["O", 0.6266, 0.9396, 0.9068], ["O", 0.6692, 0.3556, 0.9646], ["O", 0.2055, 0.6288, 0.9113], ["Y", 0.5002, 0.3637, 0.7375], ["O", 0.0082, 0.0044, 0.9618], ["Y", 0.9106, 0.7844, 0.7422], ["Y", 0.619, 0.1948, 0.9305], ["O", 0.527, 0.168, 0.7451], ["O", 0.7481, 0.2322, 0.8898], ["O", 0.507, 0.9978, 0.9642], ["O", 0.1679, 0.849, 0.6401], ["O", 0.3304, 0.654, 0.6411], ["Y", 0.6776, 0.5989, 0.668], ["O", 0.5851, 0.413, 0.6947], ["O", 0.4993, 0.995, 0.6405], ["O", 0.0134, 0.5002, 0.963], ["O", 0.0748, 0.7105, 0.7401], ["Y", 0.35, 0.7801, 0.8054], ["O", 0.1917, 0.5507, 0.7979], ["O", 0.7188, 0.0949, 0.7965], ["O", 0.1812, 0.07, 0.8521], ["La", 0.1376, 0.5822, 0.8631], ["Y", 0.3013, 0.9353, 0.7405], ["Y", 0.5406, 0.7039, 0.7421], ["O", 0.2775, 0.9083, 0.6927], ["Y", 0.2063, 0.0488, 0.9324], ["O", 0.5982, 0.3781, 0.9065], ["Y", 0.0217, 0.6578, 0.931], ["Y", 0.196, 0.2724, 0.8663], ["O", 0.8195, 0.1502, 0.961], ["Y", 0.1978, 0.0539, 0.6707], ["La", 0.139, 0.9968, 0.8029]]}, "structure_after_r2scan": {"lattice_angstrom": [[9.228, 5.328, 0.0], [-9.228, 5.328, 0.0], [0.0, 0.0, 45.365]], "sites_fractional": [["Si", 0.9997, 0.5045, 0.6047], ["Si", 0.1691, 0.8334, 0.6041], ["Si", 0.998, 0.9985, 0.605], ["Si", 0.1639, 0.3312, 0.6054], ["Si", 0.3338, 0.6658, 0.6046], ["Si", 0.3343, 0.1674, 0.6047], ["Si", 0.4964, 0.4962, 0.6043], ["Si", 0.6658, 0.8288, 0.6045], ["Si", 0.5031, 0.0027, 0.6043], ["Si", 0.6694, 0.3366, 0.6032], ["Si", 0.8374, 0.6663, 0.6034], ["Si", 0.8329, 0.1651, 0.6036], ["C", 0.1683, 0.667, 0.5905], ["C", 0.335, 0.0009, 0.5908], ["C", 0.1658, 0.1662, 0.5912], ["C", 0.3311, 0.4981, 0.5909], ["C", 0.5008, 0.8333, 0.591], ["C", 0.4996, 0.3328, 0.5902], ["C", 0.6666, 0.6633, 0.5908], ["C", 0.8319, 0.9974, 0.5905], ["C", 0.6679, 0.1677, 0.5902], ["C", 0.8353, 0.5014, 0.5893], ["C", 0.0025, 0.8346, 0.5905], ["C", 0.9999, 0.335, 0.5913], ["Si", 0.1668, 0.6665, 0.5488], ["Si", 0.3335, 0.0001, 0.5489], ["Si", 0.1664, 0.1667, 0.5492], ["Si", 0.3325, 0.4993, 0.549], ["Si", 0.5001, 0.8334, 0.549], ["Si", 0.4996, 0.3332, 0.5487], ["Si", 0.6665, 0.6657, 0.5489], ["Si", 0.8329, 0.9992, 0.5488], ["Si", 0.6666, 0.1666, 0.5486], ["Si", 0.8338, 0.5002, 0.5483], ["Si", 0.0006, 0.8337, 0.5488], ["Si", 0.0002, 0.334, 0.5491], ["C", 0.1667, 0.5, 0.5348], ["C", 0.3333, 0.8333, 0.5348], ["C", 0.1667, 1.0, 0.5348], ["C", 0.3333, 0.3333, 0.5348], ["C", 0.5, 0.6667, 0.5348], ["C", 0.5, 0.1667, 0.5348], ["C", 0.6667, 0.5, 0.5348], ["C", 0.8333, 0.8333, 0.5348], ["C", 0.6667, 1.0, 0.5348], ["C", 0.8333, 0.3333, 0.5348], ["C", 0.0, 0.6667, 0.5348], ["C", 0.0, 0.1667, 0.5348], ["Si", 0.1667, 0.5, 0.4931], ["Si", 0.3333, 0.8333, 0.4931], ["Si", 0.1667, 1.0, 0.4931], ["Si", 0.3333, 0.3333, 0.4931], ["Si", 0.5, 0.6667, 0.4931], ["Si", 0.5, 0.1667, 0.4931], ["Si", 0.6667, 0.5, 0.4931], ["Si", 0.8333, 0.8333, 0.4931], ["Si", 0.6667, 1.0, 0.4931], ["Si", 0.8333, 0.3333, 0.4931], ["Si", 0.0, 0.6667, 0.4931], ["Si", 0.0, 0.1667, 0.4931], ["C", 0.1667, 0.6667, 0.4792], ["C", 0.3333, 0.0, 0.4792], ["C", 0.1667, 0.1667, 0.4792], ["C", 0.3333, 0.5, 0.4792], ["C", 0.5, 0.8333, 0.4792], ["C", 0.5, 0.3333, 0.4792], ["C", 0.6667, 0.6667, 0.4792], ["C", 0.8333, 0.0, 0.4792], ["C", 0.6667, 0.1667, 0.4792], ["C", 0.8333, 0.5, 0.4792], ["C", 0.0, 0.8333, 0.4792], ["C", 0.0, 0.3333, 0.4792], ["Si", 0.1667, 0.6667, 0.4376], ["Si", 0.3333, 0.0, 0.4376], ["Si", 0.1667, 0.1667, 0.4376], ["Si", 0.3333, 0.5, 0.4376], ["Si", 0.5, 0.8333, 0.4376], ["Si", 0.5, 0.3333, 0.4376], ["Si", 0.6667, 0.6667, 0.4376], ["Si", 0.8333, 0.0, 0.4376], ["Si", 0.6667, 0.1667, 0.4376], ["Si", 0.8333, 0.5, 0.4376], ["Si", 0.0, 0.8333, 0.4376], ["Si", 0.0, 0.3333, 0.4376], ["C", 1.0, 0.5, 0.4238], ["C", 0.1667, 0.8333, 0.4238], ["C", 0.0, 0.0, 0.4238], ["C", 0.1667, 0.3333, 0.4238], ["C", 0.3333, 0.6667, 0.4238], ["C", 0.3333, 0.1667, 0.4238], ["C", 0.5, 0.5, 0.4238], ["C", 0.6667, 0.8333, 0.4238], ["C", 0.5, 1.0, 0.4238], ["C", 0.6667, 0.3333, 0.4238], ["C", 0.8333, 0.6667, 0.4238], ["C", 0.8333, 0.1667, 0.4238], ["Si", 1.0, 0.5, 0.3821], ["Si", 0.1667, 0.8333, 0.3821], ["Si", 0.0, 0.0, 0.3821], ["Si", 0.1667, 0.3333, 0.3821], ["Si", 0.3333, 0.6667, 0.3821], ["Si", 0.3333, 0.1667, 0.3821], ["Si", 0.5, 0.5, 0.3821], ["Si", 0.6667, 0.8333, 0.3821], ["Si", 0.5, 1.0, 0.3821], ["Si", 0.6667, 0.3333, 0.3821], ["Si", 0.8333, 0.6667, 0.3821], ["Si", 0.8333, 0.1667, 0.3821], ["C", 0.1667, 0.6667, 0.3682], ["C", 0.3333, 0.0, 0.3682], ["C", 0.1667, 0.1667, 0.3682], ["C", 0.3333, 0.5, 0.3682], ["C", 0.5, 0.8333, 0.3682], ["C", 0.5, 0.3333, 0.3682], ["C", 0.6667, 0.6667, 0.3682], ["C", 0.8333, 0.0, 0.3682], ["C", 0.6667, 0.1667, 0.3682], ["C", 0.8333, 0.5, 0.3682], ["C", 0.0, 0.8333, 0.3682], ["C", 0.0, 0.3333, 0.3682], ["H", 0.1667, 0.6667, 0.3446], ["H", 0.3333, 0.0, 0.3446], ["H", 0.1667, 0.1667, 0.3446], ["H", 0.3333, 0.5, 0.3446], ["H", 0.5, 0.8333, 0.3446], ["H", 0.5, 0.3333, 0.3446], ["H", 0.6667, 0.6667, 0.3446], ["H", 0.8333, 0.0, 0.3446], ["H", 0.6667, 0.1667, 0.3446], ["H", 0.8333, 0.5, 0.3446], ["H", 0.0, 0.8333, 0.3446], ["H", 0.0, 0.3333, 0.3446], ["Si", 0.0025, 0.5022, 0.9983], ["Si", 0.1677, 0.8352, 0.9979], ["Si", 0.9949, 0.9976, 0.9979], ["Si", 0.1638, 0.3311, 0.0087], ["Si", 0.3323, 0.6712, 0.0009], ["Si", 0.3408, 0.1684, 0.9992], ["Si", 0.4895, 0.493, 0.0003], ["Si", 0.6623, 0.8269, 0.9994], ["Si", 0.502, 0.0025, 0.9993], ["Si", 0.6692, 0.3403, 0.0001], ["Si", 0.8337, 0.6649, 0.9981], ["Si", 0.8271, 0.162, 0.9976], ["C", 0.1657, 0.6689, 0.0136], ["C", 0.3334, 0.9994, 0.0133], ["C", 0.1669, 0.1641, 0.0125], ["C", 0.3291, 0.5012, 0.0151], ["C", 0.5009, 0.8347, 0.0138], ["C", 0.4993, 0.3339, 0.0145], ["C", 0.6631, 0.6608, 0.0127], ["C", 0.8304, 0.9975, 0.0128], ["C", 0.6671, 0.1696, 0.0132], ["C", 0.8377, 0.5028, 0.0137], ["C", 0.9997, 0.8343, 0.0122], ["C", 0.9957, 0.3306, 0.0127], ["Si", 0.166, 0.6679, 0.055], ["Si", 0.3336, 0.9995, 0.0549], ["Si", 0.1667, 0.1651, 0.0559], ["Si", 0.3331, 0.5009, 0.0568], ["Si", 0.5003, 0.8343, 0.0553], ["Si", 0.5004, 0.3332, 0.0555], ["Si", 0.6666, 0.6651, 0.0548], ["Si", 0.8321, 0.9988, 0.0547], ["Si", 0.6665, 0.1667, 0.0548], ["Si", 0.8346, 0.5013, 0.055], ["Si", 0.9995, 0.8329, 0.0544], ["Si", 0.9982, 0.3329, 0.0559], ["C", 0.1667, 0.5, 0.0693], ["C", 0.3333, 0.8333, 0.0693], ["C", 0.1667, 1.0, 0.0693], ["C", 0.3333, 0.3333, 0.0693], ["C", 0.5, 0.6667, 0.0693], ["C", 0.5, 0.1667, 0.0693], ["C", 0.6667, 0.5, 0.0693], ["C", 0.8333, 0.8333, 0.0693], ["C", 0.6667, 1.0, 0.0693], ["C", 0.8333, 0.3333, 0.0693], ["C", 0.0, 0.6667, 0.0693], ["C", 0.0, 0.1667, 0.0693], ["Si", 0.1667, 0.5, 0.111], ["Si", 0.3333, 0.8333, 0.111], ["Si", 0.1667, 1.0, 0.111], ["Si", 0.3333, 0.3333, 0.111], ["Si", 0.5, 0.6667, 0.111], ["Si", 0.5, 0.1667, 0.111], ["Si", 0.6667, 0.5, 0.111], ["Si", 0.8333, 0.8333, 0.111], ["Si", 0.6667, 1.0, 0.111], ["Si", 0.8333, 0.3333, 0.111], ["Si", 0.0, 0.6667, 0.111], ["Si", 0.0, 0.1667, 0.111], ["C", 0.1667, 0.6667, 0.1249], ["C", 0.3333, 0.0, 0.1249], ["C", 0.1667, 0.1667, 0.1249], ["C", 0.3333, 0.5, 0.1249], ["C", 0.5, 0.8333, 0.1249], ["C", 0.5, 0.3333, 0.1249], ["C", 0.6667, 0.6667, 0.1249], ["C", 0.8333, 0.0, 0.1249], ["C", 0.6667, 0.1667, 0.1249], ["C", 0.8333, 0.5, 0.1249], ["C", 0.0, 0.8333, 0.1249], ["C", 0.0, 0.3333, 0.1249], ["Si", 0.1667, 0.6667, 0.1665], ["Si", 0.3333, 0.0, 0.1665], ["Si", 0.1667, 0.1667, 0.1665], ["Si", 0.3333, 0.5, 0.1665], ["Si", 0.5, 0.8333, 0.1665], ["Si", 0.5, 0.3333, 0.1665], ["Si", 0.6667, 0.6667, 0.1665], ["Si", 0.8333, 0.0, 0.1665], ["Si", 0.6667, 0.1667, 0.1665], ["Si", 0.8333, 0.5, 0.1665], ["Si", 0.0, 0.8333, 0.1665], ["Si", 0.0, 0.3333, 0.1665], ["C", 1.0, 0.5, 0.1803], ["C", 0.1667, 0.8333, 0.1803], ["C", 0.0, 0.0, 0.1803], ["C", 0.1667, 0.3333, 0.1803], ["C", 0.3333, 0.6667, 0.1803], ["C", 0.3333, 0.1667, 0.1803], ["C", 0.5, 0.5, 0.1803], ["C", 0.6667, 0.8333, 0.1803], ["C", 0.5, 1.0, 0.1803], ["C", 0.6667, 0.3333, 0.1803], ["C", 0.8333, 0.6667, 0.1803], ["C", 0.8333, 0.1667, 0.1803], ["Si", 1.0, 0.5, 0.222], ["Si", 0.1667, 0.8333, 0.222], ["Si", 0.0, 0.0, 0.222], ["Si", 0.1667, 0.3333, 0.222], ["Si", 0.3333, 0.6667, 0.222], ["Si", 0.3333, 0.1667, 0.222], ["Si", 0.5, 0.5, 0.222], ["Si", 0.6667, 0.8333, 0.222], ["Si", 0.5, 1.0, 0.222], ["Si", 0.6667, 0.3333, 0.222], ["Si", 0.8333, 0.6667, 0.222], ["Si", 0.8333, 0.1667, 0.222], ["C", 0.1667, 0.6667, 0.2359], ["C", 0.3333, 0.0, 0.2359], ["C", 0.1667, 0.1667, 0.2359], ["C", 0.3333, 0.5, 0.2359], ["C", 0.5, 0.8333, 0.2359], ["C", 0.5, 0.3333, 0.2359], ["C", 0.6667, 0.6667, 0.2359], ["C", 0.8333, 0.0, 0.2359], ["C", 0.6667, 0.1667, 0.2359], ["C", 0.8333, 0.5, 0.2359], ["C", 0.0, 0.8333, 0.2359], ["C", 0.0, 0.3333, 0.2359], ["H", 0.1667, 0.6667, 0.2595], ["H", 0.3333, 0.0, 0.2595], ["H", 0.1667, 0.1667, 0.2595], ["H", 0.3333, 0.5, 0.2595], ["H", 0.5, 0.8333, 0.2595], ["H", 0.5, 0.3333, 0.2595], ["H", 0.6667, 0.6667, 0.2595], ["H", 0.8333, 0.0, 0.2595], ["H", 0.6667, 0.1667, 0.2595], ["H", 0.8333, 0.5, 0.2595], ["H", 0.0, 0.8333, 0.2595], ["H", 0.0, 0.3333, 0.2595], ["O", 0.505, 0.1657, 0.8455], ["Y", 0.3206, 0.493, 0.6728], ["O", 0.329, 0.7922, 0.753], ["O", 0.1708, 0.8387, 0.9611], ["O", 0.4848, 0.493, 0.6408], ["O", 0.6687, 0.6048, 0.8472], ["Y", 0.5347, 0.2114, 0.7977], ["Y", 0.1287, 0.5806, 0.7424], ["O", 0.3362, 0.1706, 0.6409], ["O", 0.3776, 0.03, 0.9092], ["O", 0.8714, 0.8081, 0.6927], ["O", 0.4806, 0.3916, 0.7894], ["O", 0.0037, 0.1719, 0.6966], ["O", 0.1312, 0.8038, 0.8354], ["O", 0.7563, 0.7789, 0.9035], ["Y", 0.6275, 0.5859, 0.9341], ["O", 0.3052, 0.2989, 0.7038], ["Y", 0.7865, 0.9727, 0.9333], ["O", 0.3089, 0.4909, 0.7488], ["La", 0.7752, 0.9841, 0.6757], ["O", 0.448, 0.4788, 0.9653], ["La", 0.7079, 0.1394, 0.7378], ["O", 0.4426, 0.5987, 0.9107], ["O", 0.9932, 0.9975, 0.6411], ["O", 0.6686, 0.6315, 0.7536], ["O", 0.496, 0.7303, 0.7944], ["O", 0.6569, 0.8111, 0.9634], ["Y", 0.0134, 0.7115, 0.673], ["O", 0.5107, 0.6338, 0.6992], ["O", 0.8375, 0.6639, 0.9618], ["O", 0.8504, 0.6681, 0.6396], ["Y", 0.701, 0.58, 0.8004], ["La", 0.9363, 0.3336, 0.8036], ["O", 0.351, 0.1704, 0.9636], ["O", 0.9674, 0.3384, 0.7506], ["Y", 0.7128, 0.9121, 0.7992], ["O", 0.7423, 0.9322, 0.7486], ["La", 0.5426, 0.222, 0.6751], ["O", 0.8364, 0.1624, 0.6397], ["O", 0.7251, 0.9209, 0.8471], ["O", 0.872, 0.8285, 0.7971], ["Y", 0.624, 0.0461, 0.8648], ["Y", 0.2577, 0.4776, 0.9365], ["O", 0.1069, 0.0319, 0.7485], ["Y", 0.3252, 0.4798, 0.7985], ["Y", 0.3665, 0.8436, 0.6703], ["O", 0.3314, 0.5085, 0.8481], ["Y", 0.6881, 0.4002, 0.8679], ["O", 0.7554, 0.4136, 0.8115], ["O", 0.1567, 0.5575, 0.6944], ["O", 0.1238, 0.2537, 0.7933], ["O", 0.7625, 0.2331, 0.6931], ["Y", 0.3894, 0.837, 0.9303], ["O", 0.3345, 0.6702, 0.9653], ["La", 0.9061, 0.8018, 0.8653], ["O", 0.0135, 0.345, 0.8518], ["Y", 0.5384, 0.7026, 0.8694], ["O", 0.9082, 0.5813, 0.8824], ["Y", 0.9659, 0.343, 0.67], ["Y", 0.1224, 0.2522, 0.7392], ["O", 0.9984, 0.5181, 0.6411], ["O", 0.1715, 0.2565, 0.9135], ["O", 0.4014, 0.843, 0.8526], ["O", 0.6639, 0.8143, 0.6408], ["O", 0.3188, 0.0047, 0.7908], ["O", 0.0872, 0.8705, 0.9006], ["O", 0.676, 0.348, 0.6387], ["Y", 0.2891, 0.9871, 0.8648], ["O", 0.5395, 0.9274, 0.7052], ["O", 0.1575, 0.3285, 0.6424], ["O", 0.5931, 0.9226, 0.9049], ["O", 0.6716, 0.3625, 0.9651], ["O", 0.1904, 0.6326, 0.9105], ["Y", 0.5015, 0.4181, 0.7346], ["O", 0.9961, 0.0046, 0.9615], ["Y", 0.887, 0.8141, 0.7403], ["Y", 0.5793, 0.2093, 0.931], ["O", 0.5078, 0.1924, 0.7444], ["O", 0.7144, 0.236, 0.8916], ["O", 0.5069, 0.0057, 0.9634], ["O", 0.1749, 0.8289, 0.6406], ["O", 0.3371, 0.6661, 0.6411], ["Y", 0.6713, 0.6219, 0.6694], ["O", 0.6436, 0.4485, 0.6986], ["O", 0.5071, 0.0078, 0.641], ["O", 0.0171, 0.5036, 0.9627], ["O", 0.0436, 0.7291, 0.7327], ["Y", 0.3179, 0.8016, 0.8041], ["O", 0.1575, 0.5685, 0.798], ["O", 0.6888, 0.1118, 0.7952], ["O", 0.1559, 0.0897, 0.8521], ["La", 0.1225, 0.599, 0.8616], ["Y", 0.2798, 0.9666, 0.7393], ["Y", 0.5103, 0.744, 0.7393], ["O", 0.26, 0.9656, 0.6917], ["Y", 0.1842, 0.054, 0.9323], ["O", 0.5817, 0.3986, 0.9072], ["Y", 0.0047, 0.6562, 0.9311], ["Y", 0.1764, 0.2936, 0.8667], ["O", 0.8218, 0.1528, 0.962], ["Y", 0.1626, 0.1083, 0.6729], ["La", 0.1139, 0.0245, 0.802]]}, "definitions": "The barrier for holes is the channel's valence edge less the insulator's, and that for electrons is the insulator's conduction edge less the channel's. By our own rule, the glass's valence edge passes over one filled level for every 20 anions, which in oxides usually puts it 0.2 to 0.7 eV under the highest, and with nitrogen can put it further. Its conduction edge passes over up to as many empty levels that are spread over fewer than ten atoms.", "notes_on_the_results": {"caveats": ["Half or more of this design's stacks partly crystallised, so its mean barriers aren't those of a wholly amorphous insulator."]}, "run_times": ["r²SCAN and HSE06 on the channel's crystal (8 atoms): 8 s on 16 vCPUs (Intel Xeon).", "melt, quench and vibrations of the glass with PET-MAD, 6 runs (100 atoms): 1,432 to 2,539 s each on 4 vCPUs (AMD EPYC).", "r²SCAN relaxation of the glass in the DFT code, 6 runs (100 atoms): 116 to 353 s each on 16 vCPUs (AMD EPYC, Intel Xeon).", "levels of the glass in the DFT code, once with HSE06 and twice with dielectric-dependent PBE0, 6 runs (100 atoms): 245 to 661 s each on 16 vCPUs (AMD EPYC, Intel Xeon).", "melt and quench of the insulator on the channel with PET-MAD, 10 runs (270 atoms): 729 to 1,856 s each on 16 vCPUs (AMD EPYC, Intel Xeon).", "r²SCAN relaxation of the stack in the DFT code, 10 runs (366 atoms): 270 to 1,092 s each on 16 vCPUs (Intel Xeon)."]}